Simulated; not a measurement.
{"formula": "TlCaTiBr6", "space_group": "C2/c", "property": "electric field gradients and quadrupole couplings", "method": {"name": "r²SCAN+U+rVV10 (U = 1.4 eV on Ti)", "program": "dft", "known_error": "In our tests on 74 crystals, none a known magnet or with a U, 83 quadrupole couplings lay typically 10% from the measured ones, but small ones can be far off, and in four salts with nearly degenerate d orbitals Fe's Mössbauer splittings were mostly 1.6 to 3 times too large."}, "notes": ["The gradients are for atoms at rest. Vzz is the tensor's principal value of largest size. A coupling is the size of eQVzz/h, for the isotope's tabulated quadrupole moment Q (Stone, IAEA, INDC(NDS)-0833, 2021). A site's number counts its element's sites in the structure's order.", "Spin–orbit coupling is left out, which can move the gradients at and beside Tl. In our tests it moved some heavy elements' by next to nothing, and Bi's in Bi₂Se₃ by over half.", "We haven't compared a gradient at Tl with measurement, so the known error doesn't cover it.", "The gradients are those of the magnetic state, whose order, uneven filling of the orbitals or slight distortion can give a site a gradient or an asymmetry that the structure's symmetry forbids. Where it makes a site's atoms differ, the largest is given. An NQR line leaves out the hyperfine field of that order, which would split it.", "The remaining notes are on the crystal's structure and ground state.", "In our tests on five chlorides and bromides, the gap in r²SCAN with a U was up to 1.5 eV too narrow.", "r²SCAN+U+rVV10 can choose the wrong magnetic order, or give one to a crystal that really has none.", "A U can give moments to a compound with one d electron that really has none, as it does the metal SrVO₃, and VO₂, whose ions really pair.", "With a U, an order of the d orbitals can distort a crystal far more than it really does."], "caution": "Some of these results are doubtful; see the notes after them.", "structure": {"cell": {"a": 7.184, "b": 12.33, "c": 13.624, "beta": 90.44}, "sites": [["Tl", "4a", 0, 0, 0], ["Ca", "4e", 0, 0.3326, 0.25], ["Ti", "4e", 0, 0.6683, 0.25], ["Br", "8f", 0.1294, 0.4857, 0.8633], ["Br", "8f", 0.1657, 0.1935, 0.8638], ["Br", "8f", 0.2064, 0.1774, 0.363]], "relaxed_in": "r²SCAN+U+rVV10 (U = 1.4 eV on Ti)", "starting_structure": "a calculated one from the Alexandria database"}, "values": {"sites": {"Tl": {"Vzz_1e21_V_per_m2": -1.94, "asymmetry": 0.82}, "Ca": {"Vzz_1e21_V_per_m2": 0.71, "asymmetry": 0.29, "isotope": "43Ca", "quadrupole_coupling_size_MHz": 0.703, "highest_NQR_line_MHz": 0.149}, "Ti": {"Vzz_1e21_V_per_m2": 8.45, "asymmetry": 0.05, "isotope": "49Ti", "quadrupole_coupling_size_MHz": 50.5, "highest_NQR_line_MHz": 10.8}, "Br1": {"Vzz_1e21_V_per_m2": 15.7, "asymmetry": 0.77, "Vzz_axis": "towards a neighbouring Ti", "isotope": "79Br", "quadrupole_coupling_size_MHz": 117, "highest_NQR_line_MHz": 64.2}, "Br2": {"Vzz_1e21_V_per_m2": 15.3, "asymmetry": 0.56, "Vzz_axis": "towards a neighbouring Ti", "isotope": "79Br", "quadrupole_coupling_size_MHz": 114, "highest_NQR_line_MHz": 60.2}, "Br3": {"Vzz_1e21_V_per_m2": 15.1, "asymmetry": 0.66, "Vzz_axis": "towards a neighbouring Ti", "isotope": "79Br", "quadrupole_coupling_size_MHz": 113, "highest_NQR_line_MHz": 60.3}}}, "ground_state": {"method": "r²SCAN+U+rVV10", "program": "dft", "energy_above_hull_meV_per_atom": 40, "magnetic_order": "ferromagnetic", "kind_of_order_is_decided_in_this_method": false}, "notes_on_the_results": {"notes": ["By Löwdin's projections, Br1's p orbital along the axis of Vzz holds 1.72 electrons, and the two across it 1.86 each on average; Br2's p orbital along the axis of Vzz holds 1.72 electrons, and the two across it 1.86 each on average; Br3's p orbital along the axis of Vzz holds 1.73 electrons, and the two across it 1.86 each on average. These counts move charge from anions to cations, so they compare only between sites with like neighbours, and to about 0.03 electron. In our tests an imbalance of under 0.2 electron followed the gradient poorly.", "Where the asymmetry is near 1, Vzz's sign and axis say little.", "The remaining notes are on the crystal's structure and ground state.", "The crystal's relaxation began in space group P-31c with 18 atoms in the primitive cell, and didn't keep that symmetry.", "The magnetic order is undecided, since the lowest states are too close to rank with confidence. The spins lie 7.1 Å or more apart and hardly couple, so they would be paramagnetic at all but the lowest temperatures.", "The gap depends on the order: in r²SCAN+U+rVV10 and on the same k-points, another state, with opposed spins and no net moment, has a gap that is 0.11 eV wider.", "The electrons with a U may settle in several states, and this is the lowest that a search found in this cell."]}, "run_times": {"this_property": ["r²SCAN+U+rVV10 single point with electric field gradients (18 atoms, 75 k-points, spin-polarised): 53 s on 16 vCPUs (Intel Xeon).", "r²SCAN+U+rVV10 single point (18 atoms, 75 k-points, spin-polarised): 80 s on 16 vCPUs (Intel Xeon).", "Together these used 35 vCPU-minutes."]}}